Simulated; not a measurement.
{"material": "amorphous SiO₂/largely crystalline HfO₂ with an oxide layer of 75% Lu and 25% Al", "family": "dipole layers between amorphous silica and largely crystalline hafnia", "design": {"dopant": "Al", "codopant": "Lu", "share": 75}, "added_cations_1e14_per_cm2": {"Al": 1.81, "Lu": 5.44}, "method": "Learned potentials made this structure. NEP89 quenched the two films, and PET-MAD relaxed them, and then, with every mass set to 25 u, melted the middle of the stack at 5000 K, held it at 3200 K for 4.5 ps, cooled it to 1400 K in 9 ps and then to 100 K, and relaxed it. r²SCAN at 500 eV (PAW, Γ point, dipole correction) then relaxed it for up to 12 steps, towards 0.12 eV/Å. Atoms tagged 0 stayed where the potentials put them, and those tagged 2 moved as one body. The undoped stacks' and crystalline oxides' values were calculated beforehand in the DFT code, with the same PAW files. A threshold shift is the vacuum step of a blank, which is the same stack with a layer of HfO₂, less this stack's.", "check_against_measurements": "This method missed its check: for six elements, differences between mean shifts were 0.32 V off, where 0.25 was allowed and predicting no change gives 0.44. That supports a large change's direction, and not its size. The other quantities are unchecked. Measured with Al alone, in other stacks: +40 mV for each 10¹⁴/cm² (Suarez-Segovia et al., IEEE Electron Device Letters), and +0.12 V for 0.56 nm of its oxide (Zheng et al., IEEE Transactions on Electron Devices, 2022). No measured shift was compared for Lu.", "limits": "There is no silicon channel, gate metal or fixed charge, and the layer was put at the interface by hand. The potentials have no explicit long-range electrostatics. PET-MAD's energies favour large dipoles more than r²SCAN's do, so it probably exaggerates differences between layers. The slab's free faces can set its gap. The melt's height is fixed by an assumed volume for each oxide, which the added thickness mostly repeats.", "note": "This is one small glass. Its step scatters from glass to glass by 0.6 to 1.2 V, depending on the layer, so only the mean of many is a prediction. A state's shares are as the DFT code divides it among the atoms, and another division would give other shares.", "zero_of_the_shifts": "The blank only adds HfO₂ to HfO₂, which should shift nothing, yet its vacuum step lies 0.26 ± 0.05 V from that of the stack with no layer, for an unknown cause. So the zero of these shifts is unsure by about that much, and those from the blank were mostly more negative than the measured ones. This layer's mean shift is negative from the blank and positive from the stack with no layer, so the calculation doesn't show which way it moves a threshold.", "threshold_shift_of_all_cells_V": {"mean": -0.116, "standard_error": 0.075, "cells": 128, "mean_from_the_stack_with_no_layer": 0.149}, "r2SCAN": {"vacuum_step_hafnia_less_silica_eV": 0.289, "slab_gap_eV": 3.697, "highest_filled_state_shares": {"O": 0.95, "Si": 0.0, "Hf": 0.04, "Al": 0.0, "Lu": 0.0}, "lowest_empty_state_shares": {"O": 0.65, "Si": 0.09, "Hf": 0.06, "Al": 0.01, "Lu": 0.2}, "threshold_shift_V": -1.296, "largest_force_left_eV_per_angstrom": 0.065, "dopants": {"Al": {"effective_coordination_number": 3.97, "oxygen_bond_angstrom": 1.748, "share_of_its_oxygens_on_Si": 0.0, "share_of_its_oxygens_on_Hf": 0.86}, "Lu": {"effective_coordination_number": 4.26, "oxygen_bond_angstrom": 2.142, "share_of_its_oxygens_on_Si": 0.2, "share_of_its_oxygens_on_Hf": 0.8}}, "Si_O_Si_bridges": 46, "oxygens_on_one_Si": 4, "O_O_bonds": 0}, "structure_from_the_learned_potentials": {"cell_angstrom": [10.5, 10.5, 29.0], "elements": "O Si O Si O O O O O O Si O Si O O O O Si O Si O O O Si O O Si O O O O Si Si Si O O Si O Si O O O O O O O Si Si Si O Si O Si Si O Si O O O O Si O Si Si O O O O O O Si O O Hf O O Hf Hf Hf Hf O Hf O O Hf O Hf Hf Hf Hf O Hf O O O Hf O O Hf Hf O O O O O O O O O O O Hf Hf O O O O O Hf O Hf Hf O Hf Hf O O O Hf O O O O O O O Hf O O O O O O O Al O O O O O O O O Lu O Lu Lu O Lu Al Lu O Lu O", "tags": "01110011101001001010010001100110000011100011000111010000011110111111101121121222211212222111122112211222212212121121222121121112222112111112121111111111111111111111", "positions_angstrom": [[3.092, 1.121, 7.628], [1.145, 9.745, 12.968], [5.364, 5.806, 9.814], [5.921, 9.233, 10.822], [2.183, 6.984, 5.837], [3.866, 6.94, 7.877], [1.698, 2.406, 9.441], [0.172, 8.432, 12.829], [3.54, 1.318, 11.737], [9.058, 6.115, 8.546], [3.166, 10.426, 11.024], [5.565, 9.463, 7.47], [1.804, 0.98, 8.593], [0.017, 7.211, 10.472], [3.583, 2.873, 5.814], [0.832, 9.074, 6.475], [0.351, 2.928, 11.779], [8.568, 6.41, 7.036], [2.099, 10.414, 9.762], [7.041, 9.083, 8.031], [3.903, 4.361, 8.111], [9.972, 4.762, 19.877], [1.005, 6.893, 8.148], [4.42, 4.039, 6.597], [9.868, 6.897, 6.146], [5.656, 7.852, 11.608], [7.084, 1.317, 11.896], [9.535, 0.22, 5.467], [8.294, 2.97, 8.097], [8.614, 1.344, 12.46], [4.494, 9.769, 10.345], [8.001, 0.454, 6.0], [0.483, 0.132, 6.202], [3.167, 1.306, 6.023], [6.786, 10.088, 5.262], [8.024, 4.979, 6.413], [2.846, 5.608, 11.626], [7.02, 5.718, 11.891], [8.413, 4.923, 11.915], [7.524, 7.674, 7.277], [7.779, 2.079, 5.821], [0.487, 0.898, 7.649], [6.968, 8.929, 9.62], [9.595, 5.971, 12.503], [7.997, 10.326, 7.529], [5.934, 3.531, 6.803], [3.774, 6.914, 6.233], [8.31, 2.755, 9.699], [1.284, 3.466, 10.55], [2.541, 9.416, 12.165], [7.532, 3.424, 6.745], [4.354, 5.692, 12.218], [3.947, 5.738, 8.984], [5.308, 9.598, 5.873], [4.627, 8.132, 5.521], [0.841, 7.464, 6.624], [4.285, 0.281, 5.455], [7.003, 2.071, 10.427], [6.627, 10.28, 11.811], [0.438, 0.358, 12.022], [9.979, 1.55, 11.624], [4.343, 5.45, 5.769], [0.043, 6.18, 9.222], [5.636, 6.277, 11.347], [8.553, 4.185, 10.477], [1.673, 6.335, 12.447], [2.843, 6.121, 10.097], [0.604, 4.743, 9.788], [9.506, 1.699, 10.058], [1.712, 0.873, 5.39], [0.238, 7.054, 12.047], [6.235, 2.094, 13.009], [3.577, 3.056, 21.731], [5.492, 8.702, 17.108], [10.157, 1.004, 19.749], [8.778, 8.303, 23.686], [0.839, 4.85, 18.373], [10.075, 3.052, 23.314], [2.163, 8.304, 22.213], [4.827, 3.052, 23.316], [6.298, 10.052, 21.924], [6.554, 1.217, 17.712], [6.731, 1.813, 15.833], [8.827, 6.551, 21.728], [6.16, 4.374, 18.493], [8.778, 1.305, 23.686], [10.074, 6.551, 23.314], [10.076, 10.051, 23.315], [7.412, 1.302, 22.21], [7.381, 3.187, 14.659], [2.226, 8.396, 20.022], [3.045, 3.817, 16.144], [5.656, 4.215, 14.165], [8.827, 10.051, 21.729], [3.529, 8.305, 23.689], [3.492, 3.07, 19.648], [8.656, 0.461, 17.521], [3.528, 4.809, 23.69], [2.162, 4.805, 22.214], [3.388, 6.709, 19.549], [4.746, 7.694, 18.576], [0.719, 4.802, 23.736], [3.528, 1.305, 23.688], [8.778, 4.804, 23.687], [1.05, 6.554, 21.925], [7.209, 6.062, 18.019], [8.828, 3.052, 21.728], [5.971, 8.301, 23.734], [3.382, 5.455, 14.892], [6.3, 3.052, 21.925], [8.529, 3.902, 13.102], [4.826, 10.051, 23.315], [8.629, 6.343, 19.56], [9.945, 6.444, 17.976], [5.97, 1.302, 23.737], [0.209, 7.079, 15.367], [1.049, 3.052, 21.927], [1.049, 10.054, 21.926], [7.413, 4.802, 22.21], [7.581, 1.336, 20.052], [2.162, 1.304, 22.214], [9.046, 2.85, 19.623], [10.355, 3.1, 18.056], [7.412, 8.303, 22.211], [1.248, 10.252, 19.404], [4.908, 0.15, 16.854], [7.851, 8.22, 16.508], [3.577, 10.054, 21.73], [4.826, 6.552, 23.314], [6.298, 6.552, 21.924], [3.578, 6.555, 21.73], [7.469, 4.705, 20.116], [2.323, 6.294, 17.858], [0.72, 8.303, 23.738], [10.175, 9.031, 18.891], [7.865, 8.164, 20.096], [8.478, 10.043, 19.497], [5.158, 2.461, 18.71], [5.788, 6.969, 15.727], [0.72, 1.302, 23.738], [7.656, 3.042, 18.096], [5.97, 4.801, 23.736], [6.648, 9.816, 18.442], [2.414, 1.347, 20.054], [7.4, 6.551, 16.343], [4.952, 4.492, 16.748], [3.241, 2.263, 14.919], [1.354, 10.171, 14.49], [1.401, 0.197, 17.4], [1.174, 4.606, 16.09], [4.614, 4.92, 19.612], [2.468, 3.296, 17.94], [9.399, 2.884, 15.232], [9.859, 8.323, 16.878], [7.971, 5.165, 15.458], [2.96, 0.107, 15.928], [9.973, 4.959, 14.785], [3.549, 8.592, 16.087], [4.216, 2.801, 13.06], [5.109, 5.463, 15.231], [2.244, 6.95, 15.85], [2.583, 3.994, 11.496], [10.15, 1.597, 16.693], [2.166, 4.811, 20.042]]}, "structure_after_r2SCAN": {"cell_angstrom": [10.5, 10.5, 29.0], "elements": "O Si O Si O O O O O O Si O Si O O O O Si O Si O O O Si O O Si O O O O Si Si Si O O Si O Si O O O O O O O Si Si Si O Si O Si Si O Si O O O O Si O Si Si O O O O O O Si O O Hf O O Hf Hf Hf Hf O Hf O O Hf O Hf Hf Hf Hf O Hf O O O Hf O O Hf Hf O O O O O O O O O O O Hf Hf O O O O O Hf O Hf Hf O Hf Hf O O O Hf O O O O O O O Hf O O O O O O O Al O O O O O O O O Lu O Lu Lu O Lu Al Lu O Lu O", "tags": "01110011101001001010010001100110000011100011000111010000011110111111101121121222211212222111122112211222212212121121222121121112222112111112121111111111111111111111", "positions_angstrom": [[3.092, 1.121, 7.628], [0.914, 9.508, 12.808], [5.318, 5.824, 9.853], [5.85, 9.116, 10.806], [2.183, 6.984, 5.837], [3.866, 6.94, 7.877], [1.697, 2.36, 9.462], [-0.087, 8.213, 12.849], [3.329, 0.992, 11.72], [9.058, 6.115, 8.546], [3.01, 10.133, 10.942], [5.565, 9.463, 7.47], [1.804, 0.98, 8.593], [-0.078, 7.106, 10.493], [3.583, 2.873, 5.814], [0.832, 9.074, 6.475], [0.261, 2.74, 11.739], [8.568, 6.41, 7.036], [2.029, 10.284, 9.632], [7.041, 9.083, 8.031], [3.903, 4.361, 8.111], [9.036, 4.302, 19.938], [1.005, 6.893, 8.148], [4.42, 4.039, 6.597], [9.868, 6.897, 6.146], [5.786, 7.772, 11.673], [6.912, 1.268, 11.826], [9.535, 0.22, 5.467], [8.294, 2.97, 8.097], [8.458, 1.275, 12.346], [4.36, 9.456, 10.32], [8.001, 0.454, 6.0], [0.483, 0.132, 6.202], [3.167, 1.306, 6.023], [6.786, 10.088, 5.262], [8.024, 4.979, 6.413], [2.738, 5.524, 11.628], [6.825, 5.48, 11.955], [8.222, 4.711, 11.992], [7.524, 7.674, 7.277], [7.779, 2.079, 5.821], [0.487, 0.898, 7.649], [6.927, 8.902, 9.606], [9.423, 5.741, 12.498], [7.997, 10.326, 7.529], [5.934, 3.531, 6.803], [3.774, 6.914, 6.233], [8.218, 2.665, 9.68], [1.206, 3.387, 10.573], [2.264, 9.091, 11.968], [7.532, 3.424, 6.745], [4.19, 5.802, 12.258], [3.947, 5.738, 8.984], [5.308, 9.598, 5.873], [4.627, 8.132, 5.521], [0.841, 7.464, 6.624], [4.285, 0.281, 5.455], [6.871, 1.99, 10.336], [6.448, 10.242, 11.755], [0.21, 0.11, 11.842], [9.843, 1.391, 11.527], [4.343, 5.45, 5.769], [0.041, 6.133, 9.219], [5.538, 6.218, 11.423], [8.463, 4.036, 10.538], [1.506, 6.181, 12.409], [2.78, 5.99, 10.072], [0.537, 4.66, 9.779], [9.402, 1.584, 9.965], [1.712, 0.873, 5.39], [0.05, 6.839, 12.068], [5.984, 1.966, 12.93], [2.57, 2.563, 21.788], [4.667, 8.255, 17.199], [9.219, 0.513, 19.831], [7.77, 7.809, 23.743], [-0.052, 4.388, 18.459], [9.067, 2.558, 23.371], [1.156, 7.811, 22.27], [3.819, 2.559, 23.372], [5.291, 9.559, 21.98], [5.724, 0.814, 17.693], [5.938, 1.593, 15.826], [7.819, 6.058, 21.785], [5.268, 3.924, 18.566], [7.77, 0.811, 23.742], [9.067, 6.058, 23.37], [9.068, 9.558, 23.372], [6.404, 0.809, 22.267], [6.802, 2.9, 14.715], [1.271, 7.895, 20.081], [2.299, 3.408, 16.216], [5.013, 3.912, 14.168], [7.819, 9.558, 21.785], [2.521, 7.812, 23.746], [2.588, 2.572, 19.698], [7.748, 0.057, 17.593], [2.521, 4.315, 23.747], [1.155, 4.312, 22.271], [2.518, 6.249, 19.631], [3.87, 7.251, 18.667], [-0.289, 4.309, 23.793], [2.521, 0.812, 23.745], [7.771, 4.31, 23.743], [0.042, 6.061, 21.982], [6.323, 5.615, 18.079], [7.821, 2.559, 21.784], [4.964, 7.808, 23.791], [2.628, 5.052, 14.905], [5.292, 2.558, 21.982], [8.204, 3.733, 13.225], [3.818, 9.558, 23.372], [7.711, 5.888, 19.625], [9.073, 5.97, 18.018], [4.963, 0.808, 23.793], [-0.494, 6.767, 15.441], [0.042, 2.559, 21.983], [0.042, 9.561, 21.983], [6.405, 4.309, 22.267], [6.639, 0.881, 20.109], [1.154, 0.81, 22.271], [8.141, 2.37, 19.715], [9.529, 2.615, 18.191], [6.404, 7.809, 22.268], [0.308, 9.745, 19.513], [4.215, -0.279, 16.728], [7.092, 7.812, 16.649], [2.57, 9.56, 21.787], [3.818, 6.058, 23.371], [5.291, 6.058, 21.98], [2.57, 6.062, 21.787], [6.516, 4.275, 20.184], [1.468, 5.833, 17.958], [-0.287, 7.809, 23.795], [9.215, 8.529, 19.057], [6.875, 7.683, 20.154], [7.507, 9.566, 19.592], [4.27, 2.002, 18.715], [5.012, 6.582, 15.798], [-0.287, 0.808, 23.795], [6.8, 2.625, 18.174], [4.963, 4.308, 23.793], [5.716, 9.415, 18.518], [1.465, 0.857, 20.079], [6.618, 6.163, 16.449], [4.16, 4.123, 16.772], [2.642, 1.89, 15.017], [1.145, 10.004, 14.286], [0.429, -0.424, 17.429], [0.431, 4.22, 16.178], [3.682, 4.436, 19.652], [1.641, 2.777, 17.946], [8.694, 2.507, 15.367], [9.103, 7.91, 17.022], [7.266, 4.837, 15.54], [2.194, -0.265, 16.078], [9.303, 4.697, 14.94], [2.724, 8.203, 16.255], [3.799, 2.349, 13.239], [4.348, 5.081, 15.25], [1.512, 6.521, 15.963], [2.493, 3.892, 11.541], [9.318, 1.138, 16.827], [1.232, 4.28, 20.095]]}, "run_times": ["melt and quench of 2 cells with the learned potential PET-MAD, 64 runs (164 atoms): 2,341 to 5,345 s each on 4 vCPUs (AMD EPYC, Intel Xeon).", "r²SCAN relaxation, 128 runs (164 atoms): 129 to 1,800 s each on 16 vCPUs (AMD EPYC, Intel Xeon).", "HSE06 single point, 4 runs (164 atoms): 453 to 1,175 s each on 16 vCPUs (AMD EPYC, Intel Xeon)."]}